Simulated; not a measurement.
{"formula": "Ta4Mo5", "space_group": "I4/mmm", "property": "Bader charges", "method": {"name": "r²SCAN, with Bader's analysis of the density", "program": "our DFT code", "known_error": "In our tests on over 100 crystals, our DFT code's and VASP's mean charges of an element differed by 0.01 e in the median, and by about 0.3 e at most, in perchlorates, where our DFT code's match a calculation with all the electrons."}, "notes": ["Sites are numbered by element in the order of the structure's list, and are given only where an element's atoms differ by 0.05 e or more.", "A Bader charge is not an oxidation state: in a salt it's usually smaller, and in an alloy it also counts how the atoms share the space.", "Our own script averages the atoms' charges, and gives any maximum of the density on a bond between two like atoms of a non-metal or metalloid to those atoms.", "Electrons between the atoms, as in an electride, count as an atom's unless the density has a maximum there.", "The values leave out spin–orbit coupling."], "structure": {"cell": {"a": 9.652, "c": 3.203}, "sites": [["Ta", "8i", 0.326, 0, 0], ["Mo", "2a", 0, 0, 0], ["Mo", "8h", 0.3337, 0.3337, 0]], "relaxed_in": "r²SCAN", "starting_structure": "a calculated one from the Alexandria database"}, "values": {"mean_charges_e": {"Ta": 0.33, "Mo": -0.26}, "charges_of_unlike_sites_e": {"Mo1": -0.05, "Mo2": -0.32}, "mean_basin_volumes_Å3": {"Ta": 16.3, "Mo": 16.8}}, "ground_state": {"method": "r²SCAN", "program": "our DFT code", "energy_above_hull_meV_per_atom": 79, "magnetic_order": "none"}, "run_times": {"this_property": ["Our DFT code, r²SCAN single point with Bader charges (9 atoms, 648 k-points): 53 s on 4 vCPUs (Intel Xeon)."]}}